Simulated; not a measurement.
{"formula": "C30H22Br8Cd2N4O12", "space_group": "P-1", "property": "band gap under pressure", "method": {"name": "r²SCAN+rVV10, from cells of slightly less and more volume with the shape and atoms relaxed, at 0 K", "program": "dft", "known_error": "In our tests of r²SCAN on nine mostly stiff crystals without moments, the gap's dE/d ln V was on average 1.0 eV from the measured one and its dE/dP 7 meV per GPa, though a soft crystal's error per GPa can be many times that."}, "notes": ["The remaining notes are on the crystal's structure and ground state.", "The gap in r²SCAN+rVV10 is typically 20 to 30% too narrow, by our tests."], "caution": "Some of these results are doubtful; see the notes after them.", "values": {"gap_slope_with_pressure_meV_per_GPa": -36.2, "gap_slope_with_log_volume_eV": 0.62, "least_direct_gap_slope_with_log_volume_eV": 0.81, "hydrostatic_bulk_modulus_GPa": 17.0}, "structure": {"cell": {"a": 9.302, "b": 8.705, "c": 13.464, "alpha": 71.21, "beta": 87.48, "gamma": 66.91}, "sites": [["N", "2i", 0.1212, 0.0473, 0.3037], ["N", "2i", 0.1155, 0.1235, 0.131], ["H", "2i", 0.0832, 0.8992, 0.7898], ["H", "2i", 0.125, 0.7246, 0.6491], ["H", "2i", 0.189, 0.4375, 0.0192], ["H", "2i", 0.1229, 0.442, 0.1287], ["H", "2i", 0.176, 0.4034, 0.8575], ["H", "2i", 0.2744, 0.6893, 0.4042], ["H", "2i", 0.3146, 0.5975, 0.5433], ["H", "2i", 0.3, 0.2096, 0.9215], ["H", "2i", 0.3565, 0.0169, 0.3368], ["H", "2i", 0.354, 0.1049, 0.121], ["H", "2i", 0.3892, 0.7523, 0.4702], ["Cd", "2i", 0.0143, 0.2094, 0.9617], ["C", "2i", 0.006, 0.537, 0.3905], ["C", "2i", -0.0079, 0.4275, 0.7276], ["C", "2i", 0.0346, 0.0943, 0.2127], ["C", "2i", 0.0634, 0.0208, 0.405], ["C", "2i", 0.0738, 0.8463, 0.5832], ["C", "2i", 0.1413, 0.8637, 0.488], ["C", "2i", 0.133, 0.3848, 0.5682], ["C", "2i", 0.1388, 0.4206, 0.4599], ["C", "2i", 0.2667, 0.0463, 0.2778], ["C", "2i", 0.2618, 0.0939, 0.1707], ["C", "2i", 0.2873, 0.718, 0.4757], ["C", "2i", 0.3112, 0.8769, 0.9582], ["C", "2i", 0.4097, 0.6815, 0.9795], ["C", "2i", 0.4487, 0.6119, 0.8977], ["C", "2i", 0.4635, 0.5679, 0.0823], ["O", "2i", 0.0218, 0.7124, 0.2178], ["O", "2i", 0.0093, 0.5396, 0.7601], ["O", "2i", 0.1621, 0.5055, 0.0677], ["O", "2i", 0.1638, 0.9197, 0.9664], ["O", "2i", 0.222, 0.3206, 0.928], ["O", "2i", 0.3785, 0.979, 0.9346], ["Br", "2i", 0.3259, 0.3179, 0.402], ["Br", "2i", 0.3143, 0.2359, 0.6633], ["Br", "2i", 0.3827, 0.7697, 0.7582], ["Br", "2i", 0.4152, 0.6659, 0.1913]], "relaxed_in": "r²SCAN+rVV10", "starting_structure": "a measured one from the Crystallography Open Database"}, "ground_state": {"method": "r²SCAN+rVV10", "program": "dft", "energy_above_hull_meV_per_atom": 291, "band_gap_eV": 3.55, "magnetic_order": "none"}, "notes_on_the_results": {"notes": ["With 2% less and more volume (steps of 0.02 in ln V), and the shape and atoms relaxed, the pressure changes by +0.37 and −0.31 GPa, which is a bulk modulus of 17.0 GPa. Each 1% of volume changes a by 0.62%, b by 0.73% and c by 0.15%, and the angles too.", "The r²SCAN+rVV10 gap changes by −13 meV when squeezed and by +12 meV when stretched, so dE/d ln V is 0.62 eV and dE/dP is −36.2 meV per GPa.", "The least direct gap changes by −17 meV when squeezed and by +15 meV when stretched, so its dE/d ln V is 0.81 eV and its dE/dP is −47.5 meV per GPa.", "A slope of under 1 eV in the volume is within the method's error, so even its sign is unsure.", "The remaining notes are on the crystal's structure and ground state.", "The crystal's relaxation moved far from the starting structure.", "Its cell's b ends 7% shorter than in the measured structure from which it began, which is beyond the usual error."]}, "run_times": {"this_property": ["r²SCAN+rVV10 relaxation in a fixed cell, 11 runs (78 atoms, 60 k-points): from 69 s (6 steps) to 11 min (9 steps) on 16 vCPUs, summing to 33 min.", "r²SCAN+rVV10 single point with band energies, 3 runs (78 atoms, 12 k-points, bands at 52 k-points): 20 to 31 s each on 16 vCPUs (AMD EPYC), summing to 74 s.", "Together these used 9.2 vCPU-hours."]}}